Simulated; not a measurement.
{"formula": "Pt2Cu5Ge", "space_group": "Pbam", "property": "optical response and colour of a metal", "method": {"name": "r²SCAN", "program": "dft", "known_error": "In our tests on 21 metals, its reflectance near 633 nm missed the measured one by 4 percentage points in the median, but by 19 to 28 in copper, TiN and AuAl₂, and in an earlier test by 38 in VN."}, "notes": ["The spectrum is that of independent particles, without local fields or spin–orbit coupling. The free electrons' damping isn't calculated, but taken as 0.1 eV. The transitions between bands are smeared by 0.1 eV, and their lifetimes, which would smooth peaks and dips, are left out.", "A reflectance is a flat surface's at normal incidence, and the colour is that of its mirror reflection in daylight. They and ε are means over polarisations. The film is free-standing and has that mean ε, and the sunlight is AM1.5G. The sphere is far smaller than the wavelength, and a value for a range is a mean over photon energy.", "r²SCAN puts the filled d bands of Cu too high, so any transitions from them begin too low, in a true metal by some tenths of an eV.", "The lowest plasmon is taken as the first energy at which ε₁ rises through zero with an ε₂ under 2, or under 5 if that zero is sharp. The strongest peak of energy loss can lie far higher. Over 8 eV ε₁ often grazes zero, so the plasmon can be many eV wide, and another zero could have counted. Its energy hasn't been tested against measurement."], "structure": {"cell": {"a": 5.286, "b": 10.535, "c": 3.704}, "sites": [["Pt", "4g", 0.2254, 0.3805, 0], ["Cu", "2b", 0, 0, 0.5], ["Cu", "4g", 0.2193, 0.1328, 0], ["Cu", "4h", 0.0287, 0.7514, 0.5], ["Ge", "2d", 0, 0.5, 0.5]], "relaxed_in": "r²SCAN", "starting_structure": "a calculated one from the Alexandria database"}, "values": {"unscreened_plasma_energy_of_free_electrons_eV": 4.88, "least_unscreened_plasma_energy_over_polarisations_eV": 4.48, "polarisation_of_plasmon_and_onset": "along c", "lowest_plasmon_eV": 16.49, "interband_onset_eV": null, "reflectance_percent": {"450 nm": 55, "550 nm": 59, "633 nm": 64, "650 nm": 65}, "permittivity_at_633_nm": {"ε1": -9.1, "ε2": 16}, "interband_ε2": {"0.5 eV": 119, "0.75 eV": 67, "1 eV": 37, "1.25 eV": 30, "1.5 eV": 23, "2 eV": 15, "3 eV": 11, "5 eV": 5.8}, "plasmonic_quality_−ε1/ε2_at_633_nm": 0.57, "colour_CIELAB": {"L*": 81, "a*": 2, "b*": 4, "C*": 5}, "sunlight_absorbed_by_an_opaque_piece_percent": 32, "daylight_through_a_10_nm_film_percent": 28, "width_of_hyperbolic_range_eV": 0.0, "absorption_of_a_small_sphere_in_water_um2_per_um3": {"400 to 700 nm": 20, "700 to 1350 nm": 3.9}, "mean_interband_ε2_from_800_to_2500_nm": 49}, "ground_state": {"method": "r²SCAN", "program": "dft", "energy_above_hull_meV_per_atom": 15, "magnetic_order": "none"}, "notes_on_the_results": {"notes": ["The free electrons' plasma energy is 4.88 eV (4.5 along a, 4.5 along b and 5.6 along c). The plasmon is given for light polarised along c, where the crystal conducts best. That polarisation's ε₁ first rises through zero at 4.99 eV, but with an ε₂ of 6.1 that is too damped to count as a plasmon. The lowest zero that is sharp, or has little loss, is the plasmon at 16.49 eV.", "For light polarised along c, the ε₂ of the transitions between bands is already over 1 at 0.3 eV, the lowest energy that is looked at, so no onset is given. A clear window, in which it stays under 1 just above the plasmon, is looked for only where the plasmon lies under 5 eV.", "At 633 nm, depending on the polarisation, it reflects 63% along a, 63% along b and 65% along c, a contrast of 3 points by the unrounded values.", "The absorption of a small sphere of it in water has no strong, clear peak between 0.5 and 5 eV, but rises to 65 μm² per μm³ by 5 eV. The sphere's plasmon needs ε₁ near −3.5 and a small ε₂.", "From 5.52 eV to 6.20 eV, ε₁ is negative for one polarisation and positive for another, and that is the widest of several such stretches. But to count as hyperbolic it has to be larger in size than ε₂ in both, and no such range is 0.05 eV wide. Within that stretch it comes nearest at 5.76 eV, where ε is 0.44 + 6.1i along a, 0.51 + 6.2i along b and −0.55 + 6.8i along c."]}, "run_times": {"this_property": ["r²SCAN single point with independent-particle optics (16 atoms, 288 k-points, 144-point k-mesh for the optics, 234 bands, k·p interpolation between the k-points): 6.0 min on 4 vCPUs (Intel Xeon)."]}}